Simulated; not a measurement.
{"formula": "LaPdScTe3", "space_group": "P2_1/m", "property": "plasma frequency and Fermi velocity", "method": {"name": "r²SCAN+rVV10", "program": "The DFT code and BoltzTraP2 26.3.1", "known_error": "In our tests on 28 metals, its plasma frequencies missed the measured ones by 13% in the median and were mostly too high, most of all in the magnets Fe and FeSn, at 1.7 and 2.6 times the measured."}, "notes": ["BoltzTraP2 interpolated the bands from 1318 irreducible k-points. The sums over the Fermi surface are at 300 K, without spin–orbit coupling. The plasma frequency is Drude's, unscreened. All electrons are taken to have one mean free path λ, which isn't calculated. Correlations that make electrons heavier are left out."], "caution": "Some of these results are doubtful; see the notes after them.", "structure": {"cell": {"a": 7.901, "b": 4.207, "c": 10.08, "beta": 104}, "sites": [["La", "2e", 0.2206, 0.25, 0.296], ["Pd", "2e", 0.0833, 0.25, 0.5949], ["Sc", "2e", 0.6898, 0.25, 0.1758], ["Te", "2e", 0.0725, 0.25, 0.859], ["Te", "2e", 0.5788, 0.25, 0.8649], ["Te", "2e", 0.7141, 0.25, 0.4592]], "relaxed_in": "r²SCAN+rVV10", "starting_structure": "a calculated one from the Alexandria database"}, "values": {"plasma_frequency_eV": 0.64, "rms_fermi_velocity_1e5_m_per_s": 2.77, "resistivity_times_mean_free_path_1e-16_ohm_m2": 350, "lowest_plasma_frequency_eV": 0.37, "highest_plasma_frequency_eV": 0.79, "resistivity_times_mean_free_path_along_best_axis_1e-16_ohm_m2": 242, "resistivity_times_mean_free_path_along_worst_axis_1e-16_ohm_m2": 713}, "ground_state": {"method": "r²SCAN+rVV10", "program": "dft", "energy_above_hull_meV_per_atom": 7, "magnetic_order": "none"}, "notes_on_the_results": {"notes": ["The plasma frequency is 0.79 eV along b, 0.69 at 2° from the normal to the bc plane and 0.37 at 2° from c, with a root mean square of 0.64.", "The resistivity times λ is 242 × 10⁻¹⁶ Ω m² along b, 328 normal to the bc plane and 713 along c, with a harmonic mean of 350.", "These figures aren't quite converged: between the two densest k-meshes that were used, the lowest, the middle and the highest plasma frequency differ by 0.00, 0.03 and 0.02 eV, and their root mean square by 3%.", "In this method it has few carriers, whose number rests on a slight overlap of the bands, so these figures are only rough.", "The remaining notes are on the crystal's structure and ground state.", "The ground state's bands, in r²SCAN+rVV10, touch or overlap only slightly, and that functional can close a real gap."]}, "run_times": {"this_property": ["r²SCAN+rVV10 single point with band energies, 7 runs (12 atoms, 140 k-points): from 15 s (bands at 72 k-points) to 8.5 min (bands at 1,318 k-points) on 16 vCPUs, summing to 12 min.", "BoltzTraP2, band interpolation and Boltzmann transport, 4 runs (12 atoms, 4 bands): from 2 s (72 irreducible k-points) to 7 s (1,318 irreducible k-points) on 4 vCPUs (AMD EPYC), summing to 14 s.", "Together these used 3.1 vCPU-hours."]}}